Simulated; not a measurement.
{"formula": "MgHg4S5", "space_group": "P3m1", "property": "spin–orbit splittings at the band edges", "method": {"name": "r²SCAN with spin–orbit coupling", "program": "dft", "known_error": "In our tests on 11 semiconductors with no atom heavier than tellurium, r²SCAN's split-off energies were typically 5% under the measured ones (in Carrier and Wei, arXiv:cond-mat/0403409), while its gaps are usually too narrow, and its spin splittings have had only one test against measurement (Sakano et al., arXiv:1205.3005)."}, "notes": ["The bands, and so the gap, were made self-consistent with spin–orbit coupling, with no atom moved.", "Coordinates of k are in the reciprocal axes of the conventional cell.", "The remaining notes are on the crystal's structure and ground state.", "The ground state's two gaps alone don't show whether spin–orbit coupling has inverted the bands."], "caution": "Some of these results are doubtful; see the notes after them.", "values": {"r²SCAN_gap_without_the_coupling_eV": 0.22, "r²SCAN_gap_with_the_coupling_eV": 0.17, "valence_top_at": "near k = (0.01, 0, 0)", "conduction_bottom_at": "Γ", "valence_spin_splitting_meV": 17, "valence_spin_splitting_coefficient_α_eV_Å": 0.84, "conduction_spin_splitting_meV": 0, "conduction_spin_splitting_coefficient_α_eV_Å": 0.48}, "structure": {"cell": {"a": 4.138, "c": 33.705}, "sites": [["Mg", "1a", 0, 0, 0], ["Mg", "1a", 0, 0, 0.1949], ["Hg", "1a", 0, 0, 0.3927], ["Hg", "1a", 0, 0, 0.596], ["Hg", "1a", 0, 0, 0.7995], ["Hg", "1b", "1/3", "2/3", 0.0954], ["Hg", "1b", "1/3", "2/3", 0.2905], ["Hg", "1b", "1/3", "2/3", 0.4943], ["Hg", "1b", "1/3", "2/3", 0.6977], ["Hg", "1b", "1/3", "2/3", 0.901], ["S", "1a", 0, 0, 0.1221], ["S", "1a", 0, 0, 0.3169], ["S", "1a", 0, 0, 0.5203], ["S", "1a", 0, 0, 0.7237], ["S", "1a", 0, 0, 0.9272], ["S", "1b", "1/3", "2/3", 0.0196], ["S", "1b", "1/3", "2/3", 0.2145], ["S", "1b", "1/3", "2/3", 0.4185], ["S", "1b", "1/3", "2/3", 0.622], ["S", "1b", "1/3", "2/3", 0.8254]], "relaxed_in": "r²SCAN+rVV10", "starting_structure": "a calculated one from the Alexandria database"}, "ground_state": {"method": "r²SCAN+rVV10", "program": "dft", "energy_above_hull_meV_per_atom": 52, "magnetic_order": "none"}, "notes_on_the_results": {"notes": ["In so narrow a gap the coupling may have inverted the bands, which this calculation doesn't check.", "r²SCAN's gap with the coupling, 0.17 eV, is well under HSE06's with spin–orbit coupling, 0.72, which can make the spin splittings many times too large.", "Without the coupling, neither edge is a threefold level that lies clear of the other bands, so no split-off energy is given.", "Spins at the valence edge: the band's two branches lie 17 meV apart. The edge lies 0.012 Å⁻¹ from Γ, where time reversal makes them meet, and 3.0 meV higher than the band there. Near Γ they part by 2αk, with a linear coefficient α of 0.84 eV Å across [0 0 1] and next to nothing along it. The two branches carry next to no spin.", "Spins at the conduction edge: the band's two branches lie within 1 meV of each other. Near Γ they part by 2αk, with a linear coefficient α of 0.48 eV Å across [0 0 1] and next to nothing along it. The spins circle round the point at right angles to k, in Rashba's pattern. Their component along any one axis makes up at most 50% of their squared length, with each direction of k weighted by its splitting squared. Rashba's pattern makes up 100% of the spins' squared length, with the same weights.", "The remaining notes are on the crystal's structure and ground state.", "In r²SCAN+rVV10, a gap as narrow as this crystal's is often half the real one, or less."]}, "run_times": {"this_property": ["r²SCAN single point (20 atoms, 36 k-points): 22 s on 4 vCPUs (AMD EPYC).", "r²SCAN single point (20 atoms, 144 k-points): 16 s on 16 vCPUs (AMD EPYC).", "r²SCAN single point with band energies (20 atoms, 64 k-points, bands at 52 k-points): 27 s on 16 vCPUs (AMD EPYC).", "r²SCAN single point with band energies (20 atoms, 64 k-points, bands at 4 k-points): 25 s on 4 vCPUs (AMD EPYC).", "r²SCAN+SOC single point with band energies (20 atoms, 49 k-points, with a search for the band edges over many further k-points): 1.9 min on 16 vCPUs (AMD EPYC).", "Together these used 44 vCPU-minutes."]}}